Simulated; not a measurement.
{"material": "YIr₂ on AlGaN₂(0001)", "family": "contacts to nitride semiconductors", "design": {"semiconductor": "AlGaN2", "face": "(0001)", "contact": "YIr2"}, "name": "YIr₂ on AlGaN₂(0001)", "semiconductor": "AlGaN2", "semiconductor_face": "(0001)", "contact": "YIr2", "contact_structure": "relaxed from COD 2310885", "contact_space_group": "Fd-3m", "spin": "none, so any magnetic order is left out", "terminating_element": null, "segregated_element": null, "method": "Periodic cells of alternating semiconductor and contact, each with two interfaces and its own orientation of the contact, which takes the strain. The learned potential PET-MAD chose each cell's endings and arrangement. Our DFT code then relaxed all but the semiconductor's middle in r²SCAN (PAW, 480 eV). A barrier joins r²SCAN's Fermi level to the bulk's HSE06 band edges through the electrostatic potential in that middle, with spin–orbit coupling in the valence edge. It is the named face's, and the interface energy is the mean of that face's and the opposite one's. The interface energy is against the bulk semiconductor and the strained contact, whose strain energy is the learned potential's, at the chemical potentials given, which are in the middle of any range that is left free, and against the pure element for any added atoms. That with no reservoir has each cell at the potentials that favour it least, of those that the two crystals allow with the difference between the two mixed elements held as given. A relaxation has settled once its forces are under 0.12 eV/Å and the next step promises under 0.03 eV, or once they are under 0.35 eV/Å and two steps have gained under 0.03 eV.", "check_against_measurements": {"summary": "This method failed its comparison with measurements on such contacts. Against published electron barriers of 13 contacts on GaN and AlN, it was 1.16 eV off (root mean square), though studies of n-type and p-type layers differ by more than that among themselves. Within one study, the difference between two contacts was 1.00 eV off, which is worse than the 0.42 eV of predicting none. AlGaN₂, BN, most compounds and interface energies are unchecked. That comparison came before the search was made to favour stoichiometric faces, and a rerun of most of its cases was still worse than predicting none. The calculated gaps of GaN and AlN are 3.15 and 5.61 eV, against a measured 3.43 (Liu et al., MRS Proceedings) and 6.02 (Physical Review B 82, 075208, 2010). So these values are this method's, and aren't known to be a real contact's.", "properties": {}}, "notes": ["with one cell, the barrier is that of the arrangement found, and another search could give a different one", "across this face the ordered alloy is a stack of pure planes, and each face is tried with only three of its four endings, so which parent compound's layer the contact meets, and a surplus of up to a plane, needn't be a preference", "on this polar face the barrier is rough, as the potential's slope in the semiconductor's middle is followed in a straight line to the face", "every interface is clean and at 0 K; the search lets the outer 3 to 4 Å of each crystal mix, which for a reactive metal can take up most or all of the contact, as that may be only 11 Å thick", "the search is short and can miss the lowest arrangement, and the barriers have no image lowering or band bending", "the k-mesh is shifted to leave out the zone's centre, so states at a band's very edge aren't sampled; a negative barrier means that the Fermi level lies in the band, and its size is rough", "VASP supplied the band edges' small steps from the k-mesh to the true extrema, and the spin–orbit shift", "the two mixed elements' chemical potentials differ as the energies of formation of AlN and GaN do, or as nearly as the contact allows", "in choosing the cells, any more or less N than a stoichiometric face has was priced at whichever end of the semiconductor's range of chemical potentials favours it least", "AlGaN₂ is an ordered crystal, which stands for the alloy with equal parts", "the search could add or remove outer atoms, so the element that meets the contact needn't be the one that usually ends this face"], "electron_barrier_eV": 1.77, "hole_barrier_eV": 2.42, "hse06_band_gap_eV": 4.18, "interface_energy_J_per_m2": 1.05, "interface_energy_with_no_reservoir_J_per_m2": 1.67, "values_are": "means over the cells", "cells_without_a_result": 0, "barrier_standard_error_eV": 0.27, "barrier_standard_error_is": "from the 0.27 eV by which such a contact's cells usually scatter", "chemical_potentials_against_the_elements_eV": {"Al": -2.6, "Ga": -0.65, "N": -0.65, "Y": -1.33, "Ir": -0.66}, "cells": [{"contact_face": "(111)", "contact_strains_percent": [2.2, 2.2], "area_angstrom2": 25.7, "formula": "Al12Ga14Ir11N26Y7", "electron_barrier_eV": 1.77, "hole_barrier_eV": 2.42, "interface_energy_J_per_m2": 1.05, "rough_electron_barrier_at_the_opposite_face_eV": 0.84, "k_mesh": [6, 6, 1], "largest_force_eV_per_angstrom": 0.168, "relaxation_settled": true, "thickest_mixed_layer_angstrom": 0.0, "contact_atoms": 18, "contact_atoms_over_3.6_angstrom_from_the_semiconductors": 12, "structure_from_the_learned_potential": {"lattice_angstrom": [[0.0, 5.448, 0.0], [-4.718, -2.724, 0.0], [-1.608, 0.704, 35.882]], "species": ["Ir", "Ir", "Ir", "Y", "Y", "N", "N", "N", "Ga", "Ga", "Ga", "N", "N", "N", "Al", "Al", "Al", "N", "N", "N", "Ga", "Ga", "Ga", "N", "N", "N", "Al", "Al", "Al", "N", "N", "N", "Ga", "Ga", "Ga", "N", "N", "N", "Al", "Al", "Al", "N", "N", "N", "Ga", "Ga", "Ga", "Al", "N", "N", "N", "Al", "Al", "N", "N", "Ga", "Ga", "Y", "Ir", "Ir", "Ir", "Y", "Ir", "Y", "Ir", "Ir", "Ir", "Y", "Ir", "Y"], "cartesian_positions_angstrom": [[-4.647, -1.813, -14.39], [-2.392, -0.511, -14.392], [-2.393, 2.333, -14.393], [-0.002, 3.63, -12.716], [-1.574, 0.905, -12.082], [-1.522, 2.704, -10.606], [-0.044, 5.41, -10.606], [-3.158, 0.054, -10.605], [-1.603, 4.484, -9.838], [-4.657, -0.906, -9.838], [-3.18, 1.869, -9.838], [-4.709, -0.912, -7.908], [-1.58, 4.534, -7.908], [-3.147, 1.825, -7.908], [-1.57, 2.72, -7.307], [-3.144, 0.004, -7.307], [-0.004, -0.001, -7.307], [-3.146, 0.004, -5.436], [-0.004, -0.0, -5.436], [-1.571, 2.723, -5.435], [-4.717, -0.908, -4.75], [-1.575, 4.54, -4.75], [-3.147, 1.819, -4.75], [-4.718, -0.908, -2.798], [-1.573, 4.54, -2.798], [-3.145, 1.816, -2.798], [-3.145, 0.0, -2.226], [0.0, 0.0, -2.226], [-1.573, 2.724, -2.226], [-3.145, 0.0, -0.334], [0.0, 0.0, -0.334], [-1.573, 2.724, -0.334], [-4.718, -0.908, 0.334], [-1.573, 4.54, 0.334], [-3.145, 1.816, 0.334], [-4.718, -0.908, 2.3], [-1.573, 4.54, 2.3], [-3.145, 1.816, 2.3], [-3.145, 0.0, 2.872], [0.0, 0.0, 2.872], [-1.573, 2.724, 2.872], [-3.146, 0.002, 4.764], [0.002, 0.0, 4.765], [-1.577, 2.723, 4.853], [-4.678, -0.929, 5.406], [-1.572, 4.588, 5.407], [-3.188, 1.792, 5.417], [-1.571, 2.724, 7.494], [-1.569, -0.89, 7.398], [-4.699, -0.913, 7.399], [-3.164, 1.804, 7.431], [-0.01, 0.011, 8.061], [-3.139, -0.013, 8.062], [-0.086, 0.065, 9.893], [-3.138, -0.09, 9.898], [-4.649, -0.966, 10.81], [-1.603, -0.776, 10.838], [-3.344, 1.716, 11.314], [-0.994, 3.103, 12.67], [-0.91, 0.41, 13.088], [-3.345, -1.024, 13.124], [-3.235, 1.68, 14.587], [-1.58, 4.333, 15.08], [-0.073, 1.689, 15.645], [-0.04, 4.37, 17.258], [-2.407, 0.26, 17.247], [-2.414, 2.996, 17.251], [-0.041, 1.624, 18.82], [-3.17, 1.606, 19.426], [-1.608, 4.341, 19.88]]}, "structure_relaxed_in_r2scan": {"lattice_angstrom": [[0.0, 5.448, 0.0], [-4.718, -2.724, 0.0], [-1.689, 0.785, 35.723]], "species": ["Ir", "Ir", "Ir", "Y", "Y", "N", "N", "N", "Ga", "Ga", "Ga", "N", "N", "N", "Al", "Al", "Al", "N", "N", "N", "Ga", "Ga", "Ga", "N", "N", "N", "Al", "Al", "Al", "N", "N", "N", "Ga", "Ga", "Ga", "N", "N", "N", "Al", "Al", "Al", "N", "N", "N", "Ga", "Ga", "Ga", "Al", "N", "N", "N", "Al", "Al", "N", "N", "Ga", "Ga", "Y", "Ir", "Ir", "Ir", "Y", "Ir", "Y", "Ir", "Ir", "Ir", "Y", "Ir", "Y"], "cartesian_positions_angstrom": [[-4.657, -1.86, -14.416], [-2.411, -0.509, -14.402], [-2.377, 2.32, -14.419], [-0.001, 3.627, -12.83], [-1.572, 0.908, -12.102], [-1.523, 2.697, -10.564], [-0.048, 5.419, -10.564], [-3.146, 0.056, -10.564], [-1.599, 4.485, -9.841], [-4.657, -0.903, -9.841], [-3.18, 1.866, -9.841], [-4.709, -0.911, -7.885], [-1.58, 4.534, -7.885], [-3.147, 1.826, -7.885], [-1.57, 2.721, -7.311], [-3.144, 0.004, -7.311], [-0.004, -0.001, -7.312], [-3.145, 0.003, -5.423], [-0.002, -0.001, -5.423], [-1.571, 2.722, -5.423], [-4.717, -0.908, -4.756], [-1.574, 4.539, -4.756], [-3.146, 1.817, -4.756], [-4.718, -0.908, -2.798], [-1.573, 4.54, -2.798], [-3.145, 1.816, -2.798], [-3.145, 0.0, -2.226], [0.0, 0.0, -2.226], [-1.573, 2.724, -2.226], [-3.145, 0.0, -0.334], [0.0, 0.0, -0.334], [-1.573, 2.724, -0.334], [-4.718, -0.908, 0.334], [-1.573, 4.54, 0.334], [-3.145, 1.816, 0.334], [-4.718, -0.908, 2.3], [-1.573, 4.54, 2.3], [-3.145, 1.816, 2.3], [-3.145, 0.0, 2.872], [0.0, 0.0, 2.872], [-1.573, 2.724, 2.872], [-3.147, 0.005, 4.761], [-0.0, -0.003, 4.762], [-1.578, 2.722, 4.76], [-4.72, -0.908, 5.422], [-1.576, 4.539, 5.426], [-3.148, 1.816, 5.443], [-1.569, 2.724, 7.942], [-1.575, -0.916, 7.377], [-4.727, -0.904, 7.369], [-3.149, 1.813, 7.417], [-0.02, 0.01, 7.993], [-3.15, -0.019, 7.998], [-0.138, 0.066, 9.835], [-3.188, -0.097, 9.847], [-4.848, -0.854, 10.585], [-1.63, -0.894, 10.669], [-3.293, 1.79, 11.106], [-0.997, 3.166, 12.687], [-0.964, 0.463, 12.926], [-3.392, -0.963, 12.948], [-3.297, 1.714, 14.403], [-1.674, 4.394, 14.95], [-0.146, 1.726, 15.461], [-0.117, 4.427, 17.07], [-2.493, 0.338, 17.065], [-2.519, 3.054, 17.072], [-0.128, 1.683, 18.633], [-3.26, 1.669, 19.245], [-1.697, 4.402, 19.648]]}}], "notes_on_the_results": {"notes": ["the search could add or remove atoms at the chemical potentials given, as if from a reservoir, and the interface energy includes what that gained; had the two crystals been their only source, with pure elements left over or the alloy's proportions shifted, the same cells would give 1.67 J/m², or less if those elements reacted in turn"]}, "run_times": ["structure search with the learned potential PET-MAD (70 atoms): 315 s on 16 vCPUs (AMD EPYC).", "r²SCAN relaxation in our DFT code (70 atoms): 241 s on 16 vCPUs (Intel Xeon).", "r²SCAN single point in our DFT code (70 atoms): 211 s on 16 vCPUs (Intel Xeon)."]}